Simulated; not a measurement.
{"formula": "Cs2NbBr5Cl", "space_group": "I4mm", "property": "effective masses", "method": {"name": "r²SCAN+rVV10 without spin–orbit coupling or phonons, as the bare bands' conductivity masses, averaged over each edge's carriers at 300 K", "program": "The DFT code and BoltzTraP2 26.3.1", "known_error": "We have no test on magnets or on bands as narrow as its holes', whose masses depend strongly on the functional, and whose real carriers often hop as small polarons."}, "notes": ["A carrier's mass is the harmonic mean over directions.", "The distance to the next band is the least at one k-point, among the states within 0.1 eV of the edge.", "The masses are averaged over magnetic domains.", "The moments are held in their order, which a real crystal may have lost at 300 K. Another order, even of nearly the same energy, can halve or double a heavy mass.", "The remaining notes are on the crystal's structure and ground state.", "Without a U, the gap in r²SCAN+rVV10 of a compound with moments on an open d shell can be several times too narrow.", "r²SCAN+rVV10 can choose the wrong magnetic order, or give one to a crystal that really has none."], "caution": "Some of these results are doubtful; see the notes after them.", "values": {"electron_mass_mₑ": 2.1, "electron_masses_by_direction_mₑ": {"in the ab plane": 2.6, "along c": 1.5}, "electron_density_of_states_mass_mₑ": 2.9, "effective_density_of_conduction_states_at_300_K_per_cm3": 1.3e+20, "distance_to_the_next_conduction_band_of_its_spin_eV": 0.06, "hole_mass_mₑ": 19, "hole_masses_by_direction_mₑ": {"in the ab plane": 17, "along c": 25}, "hole_density_of_states_mass_mₑ": 8.3, "effective_density_of_valence_states_at_300_K_per_cm3": 6e+20, "distance_to_the_next_valence_band_of_its_spin_eV": 1.55}, "structure": {"cell": {"a": 7.674, "c": 10.243}, "sites": [["Cs", "4b", 0, 0.5, 0], ["Nb", "2a", 0, 0, 0.2481], ["Br", "2a", 0, 0, 0.4971], ["Br", "8c", 0.2402, 0.2402, 0.2501], ["Cl", "2a", 0, 0, 0.0158]], "relaxed_in": "r²SCAN+rVV10", "starting_structure": "a calculated one from the Alexandria database"}, "ground_state": {"method": "r²SCAN+rVV10", "program": "dft", "energy_above_hull_meV_per_atom": 0, "magnetic_order": "antiferromagnetic"}, "notes_on_the_results": {"notes": ["The gap of these bands, 0.42 eV, is well under HSE06's, 1.52, so their edges may be other states than the real ones, or have other shapes.", "The magnetic cell is twice as large as the crystal's primitive cell. That folds the bands, so the next band can be the same one, brought from another wavevector."]}, "run_times": {"this_property": ["r²SCAN+rVV10 single point with band energies, 5 runs (18 atoms, 64 k-points, spin-polarised): from 25 s (bands at 26 k-points) to 2.3 min (bands at 320 k-points) on 16 vCPUs (AMD EPYC), summing to 6.6 min.", "BoltzTraP2, band interpolation and Boltzmann transport (18 atoms, 8 bands, 283 irreducible k-points): 4 s on 4 vCPUs (AMD EPYC).", "Together these used 1.8 vCPU-hours."]}}